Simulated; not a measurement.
{"formula": "P2Se5", "space_group": "P2_1/c", "property": "relaxed structure and ground state", "method": {"name": "revPBE", "program": "dft", "in_general": "The crystal is relaxed with density functional theory in a plane-wave PAW code, using revPBE, a GGA functional, with spin. DFT starts from a learned potential's guess (PET-MAD or PET-OMat) where that lies near the starting structure, and from the starting structure too where the guess goes far. A few collinear magnetic orders are tried wherever a moment survives, and the relaxation keeps the starting symmetry unless such an order lowers it. All this is at 0 K, for perfectly ordered crystals, without zero-point energy, spin–orbit coupling, a Hubbard U or long-range dispersion forces."}, "caution": "Some of these results are doubtful; see the notes after them.", "values": {"volume_Å3_per_atom": 62.37, "density_g_per_cm3": 1.74, "formation_energy_eV_per_atom": -0.047, "band_gap_eV": 1.59, "least_direct_gap_eV": 1.6, "magnetic_order": "none"}, "structure": {"cell": {"a": 8.439, "b": 28.866, "c": 7.966, "beta": 115.85}, "sites": [["P", "4e", 0.2103, 0.0648, 0.2635], ["P", "4e", 0.2369, 0.1649, 0.4929], ["Se", "4e", 0.0031, 0.6771, 0.2798], ["Se", "4e", 0.0226, 0.6046, 0.4455], ["Se", "4e", 0.218, 0.0876, 0.5411], ["Se", "4e", 0.5219, 0.6688, 1.061], ["Se", "4e", 0.5408, 0.5963, 0.2264]], "relaxed_in": "revPBE", "starting_structure": "a measured one from the Crystallography Open Database", "before_relaxation": {"space_group": "P2_1/c", "cell": {"a": 6.944, "b": 20.42, "c": 5.836, "beta": 114.15}, "sites": [["P", "4e", 0.2165, 0.0462, 0.2966], ["P", "4e", 0.2263, 0.1668, 0.6957], ["Se", "4e", 0.0584, 0.6918, 0.1571], ["Se", "4e", 0.0705, 0.6048, 0.4359], ["Se", "4e", 0.2267, 0.0569, 0.6822], ["Se", "4e", 0.495, 0.6908, 0.8925], ["Se", "4e", 0.4959, 0.6034, 0.1653]]}}, "measured": ["The calculation began from the structure of COD 2009739 (Blachnik et al., Acta Crystallographica C, 1994, doi:10.1107/S0108270193010534)."], "notes_on_the_results": {"notes": ["Relaxed P₂Se₅: space group P2_1/c, 28 atoms in the primitive cell, 62.37 Å³ per atom, 1.74 g/cm³", "Neighbours: P1 and P2 have 3 Se at 2.26 to 2.28 Å. Se1, Se2, Se4 and Se5 have 1 P at 2.26 Å and 1 Se at 2.44 Å (P–Se–Se 102°). Se3 has 2 P at 2.28 Å (95° apart).", "The strongest bonds, judged by their lengths, form separate P₂Se₅ groups, and the shortest contact between those is Se–Se at 5.22 Å.", "DFT ends in this structure from a learned potential's guess, which lay near the starting structure.", "Formation energy: −0.047 eV per atom, from black P (space group Cmce; measured enthalpies usually start from red P or else from white P, which lies higher) and trigonal Se (space group P3_121).", "Magnetism: no moments survive from a start with parallel spins.", "Band gap (revPBE): 1.59 eV, indirect, from the zone-boundary point k = (0, 0, 0.5) to the zone-boundary point k = (0.5, 0, 0). The least direct gap is 1.60 eV, at the zone-boundary point k = (0.5, 0, 0). Here k is in the reciprocal axes of the conventional cell."], "on_the_method": {"caveats": ["Its layers, chains or molecules are all but unbound in this functional, so its volume probably depends on where the relaxation stopped."]}}, "run_times": {"this_calculation": ["revPBE single point (28 atoms, 12 k-points, spin-polarised): 28 s on 4 vCPUs (AMD EPYC).", "revPBE relaxation, 3 runs (28 atoms): from 15 s (9 k-points, 2 steps) to 85 s (12 k-points, 22 steps) on 16 vCPUs, summing to 2.3 min.", "revPBE single point with band energies, 2 runs (28 atoms, 9 k-points): 46 s (bands at 41 k-points) and 52 s (bands at 48 k-points) on 16 vCPUs.", "Together these used 65 vCPU-minutes."]}}